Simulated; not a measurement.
{"property": "core-level binding energies and their shifts (XPS)", "surface": "hydroxylated anatase TiO₂(001), with 4.7 terminal OH per nm²", "species": "What this step leaves on the surface.", "step": "First ligand exchange, on hydroxylated anatase TiO₂(001), with 4.7 terminal OH per nm²: Ti(OEt)₄ monomer binds at O–H and loses OEt as EtOH", "equation": "O–H* + Ti(OEt)₄ → O–Ti(OEt)₃* + EtOH", "notation": "A star marks what is bound to the surface. OEt is ethoxo. Ti(OEt)₄ arrives as a monomer. Such compounds can form dimers or chains, and the energies leave out what it takes to part those.", "molecules": ["Ti(OEt)₄, tetraethoxotitanium", "EtOH, ethanol"], "structure_from": "r²SCAN+rVV10 in our DFT code relaxed it, after a search with a learned potential. In that functional the step's energy is -1.65 eV, where a negative one is downhill. That doesn't show that the step occurs, and the product may have lower forms.", "series": ["Core levels after a step on several surfaces: Ti(OEt)₄ monomer binds at X–H and loses OEt as EtOH, changing the surface", "Core levels after a step on hydroxylated anatase TiO₂(001), with 4.7 terminal OH per nm²: TiL₄ binds at O–H and loses L as HL, changing the ligand L", "Core levels after a step on hydroxylated anatase TiO₂(001), with 4.7 terminal OH per nm²: Ti(OEt)₄ monomer loses one OEt after another, the first as it arrives from the gas, changing the number of ligands already lost"], "slab": "The slab was cut from the bulk crystal, with 4 trilayers, of which the lowest 2 are held. Split water has opened every third row of its Ti–O–Ti bridges, at places that were sought with the learned potential PET-MAD and ranked in r²SCAN+rVV10. Its back has the same ending, which is held too. Here its cell has 81 O, 37 Ti, 26 H and 6 C in all, on 1.28 nm², which makes 0.78 of the added species per nm². The spacing of the opened rows is this cell's, and the slab leaves out the real clean face's reconstruction. One OH in six gives no hydrogen bond.", "definition": "A binding energy is the energy that takes one electron out of that atom's core shell, with the other electrons relaxed and the nuclei held, as in the main line of an X-ray photoelectron spectrum (XPS). It counts from the clean face's vacuum level, with the substrate's own lines held where they are on the clean face, as spectra are aligned in practice. A measured spectrum counts from the sample's Fermi level, and so lies several eV lower, so it's the distances between the lines here, the substrate's included, that compare with one. A shift is this line less the other, so that a positive one is a higher binding energy. Its initial-state part is the change in the depth of the shell's Kohn–Sham level without a hole, and its final-state part is the rest, which is negative where the hole is better screened. Satellites, multiplets and vibrations are left out.", "method": "Plane-wave PAW DFT in VASP 6.6.1, in r²SCAN, HSE06 and PBEsol, all on that one structure, with a cutoff of 450 eV, real-space projectors, Gaussian smearing of 0.05 eV, a shifted 2×2 mesh, and the Coulomb kernel cut off across the vacuum. The PAW files are O, Ti_sv, H and C. Each energy is the difference of two self-consistent total energies, with and without the hole (ΔSCF). The hole is spherical and has no spin, and the rest of the core is frozen. The runs have no spin. The electron leaves the slab. Our own classical correction turns the thin slab, with a hole in every cell, into a thick solid with one hole. It treats the hole as a charge in a layered dielectric (after Komsa and Pasquarello, Phys. Rev. Lett. 110, 095505, 2013), whose permittivity is the slab's own answer to a field in r²SCAN. With a hole the bands' fillings are held, with few or no empty bands, so VASP's warnings of too few bands and of their order are expected. The energy is minimised until a step gains under 3 meV, or for at most 16 steps (twice, if those still gain over 30), in PBEsol from the ground state's orbitals, and then in each other functional from the last one's. That aims at the state which grows out of the ground state, though where the hole pulls an empty level down, electrons can drift into it. HSE06 took one point of that mesh, plus r²SCAN's change from there to the whole mesh. Charges are Bader's, from critic2, and count the hole's own. They're only a rough guide to a shift, since a hole makes its atom's basin swell, and the border between two atoms of one element moves easily. So a species' gain of Bader electrons overstates what the hole draws from the slab, most of all where its atom is bonded to the surface. A bond here is a distance within about 0.4 Å of the sum of two covalent radii.", "scale": "The calculation gives only differences, so each functional is made to match one measured line of each element, which no shift depends on: Ti 2p3/2 at 453.8 eV from the Fermi level in titanium (as given by the X-Ray Data Booklet), with HSE06 made to match r²SCAN on TiCl4 gas instead; O 1s at 539.9 eV in H2O gas (as given by Ozaki et al., 2016); C 1s at 290.84 eV in CH4 gas (as given by Wang and Chong, 2025). ", "known_errors": "Our lab check was on OH, water and small molecules on oxides, half of them on TiO₂. r²SCAN missed 14 measured shifts between two lines of one element in one sample by 0.30 eV on average, or 11% of their mean size (HSE06 by 0.31 eV and PBEsol by 0.29 eV), and by 1.1 at most, and had the right sign in 14 of the 14 of 0.2 eV or more. It missed 4 distances between lines of unlike elements by 0.34 eV on average, or 0.16% (HSE06 by 0.26 eV and PBEsol by 0.53 eV), and by 0.5 at most. That met our own marks. It had no case like this one, with such a species on this sort of substrate, so these values' errors may be larger. A transition metal's own line in a compound is less sure: r²SCAN missed 6 measured shifts of Ti, Cr, Fe and Co between gases by 0.45 eV on average, or 18% (HSE06 by 0.30 eV). The scale of Ti is set in a metallic crystal, and carries over to other materials less well. On such scales r²SCAN's binding energies of gases were off from measurements by -0.1 to +0.1 eV for Sn, -1.2 to -0.3 eV for Ti, -1.1 to -0.3 eV for Cr, +0.3 to +0.4 eV for Fe and +0.2 to +0.9 eV for Co (at most 0.3%), and no other element was tested. A distance between such a line and another element's has that error too, and shifts between like compounds should be surer. On the molecules by which we chose the PAW files, r²SCAN's shifts differed on average from those of all-electron PySCF, whose whole core relaxes, by 0.09 eV for Ti (3%; 3 molecules; 0.10 eV in the final-state part alone), 0.03 eV for O (2%; 8 molecules; 0.05 eV in the final-state part alone) and 0.05 eV for C (1%; 10 molecules; 0.03 eV in the final-state part alone). In tests on a few insulators and semiconductors, a line moved by 0.03 eV on average and 0.16 at most with the holes twice as far apart, at the same coverage (21 holes, in PBEsol); by 0.03 eV on average and 0.10 at most with a thicker slab (9 holes, in PBEsol); by 0.01 eV on average and 0.08 at most with a finer k-mesh (15 holes, in PBEsol); by 0.03 eV on average and 0.13 at most with a cutoff of 600 eV and exact projectors (9 holes, in r²SCAN). Between our thin slabs of one compound, the distance of the substrate's own lines from each other varies by up to about 0.4 eV (0.7 in SrTiO₃). No shift of a surface species from a free molecule was checked against measurements, and such a one also has the error of the face's vacuum level. The lines are for this coverage, and include the field of the species in the other cells. In three PBEsol tests outside metals, a quarter of the coverage moved a line by 0.14 to 0.37 eV, or 14 to 27% of the species' change to the vacuum level. A line also depends on its structure: bonds 0.02 Å shorter moved one molecule's Hf 4f by 0.22 eV.", "doubts_on_the_structure": ["Each line's atom is described by its bonds in the structure that was used."], "substrate": {"about": "Its own lines are of a hole on one atom near the clean slab's middle, which is only 5 Å under its outermost atoms, moved by their initial-state shifts to the mean of that element's atoms there.", "binding_energy_eV": {"Ti 2p3/2": {"r²SCAN": 463.5, "HSE06": 463.84, "PBEsol": 463.03}, "O 1s": {"r²SCAN": 535.65, "HSE06": 535.76, "PBEsol": 535.69}}, "standard_deviation_of_those_atoms'_levels_in_r²SCAN_eV": {"Ti": 0.06, "O": 0.12}, "electronic_permittivity_in_the_slab's_middle_in_r²SCAN": 5.7, "change_of_the_vacuum_level_from_the_clean_face's_in_r²SCAN_eV": -0.88}, "lines": [{"line": "Ti 2p3/2", "atom": "Ti1", "which_is": "Ti in C6H15O3Ti, bonded to 3 O, and to 2 O of the surface", "atoms_like_it_with_itself": 1, "bond_lengths_ang": {"O": [1.78, 1.82, 1.98], "surface O": [1.84, 2.11]}, "height_over_the_clean_face's_outermost_heavy_atom_ang": 0.9, "binding_energy_eV": {"r²SCAN": 462.92, "HSE06": 463.12, "PBEsol": 462.53}, "shifts": [{"from": "the substrate's own line", "eV": {"r²SCAN": -0.58, "HSE06": -0.72, "PBEsol": -0.5}, "initial-state_part_in_r²SCAN_eV": -1.02, "final-state_part_in_r²SCAN_eV": 0.44}, {"from": "free Ti(OEt)4's Ti bonded to 4 O", "eV": {"r²SCAN": 0.46, "HSE06": 0.49, "PBEsol": 0.41}, "initial-state_part_in_r²SCAN_eV": 1.69, "final-state_part_in_r²SCAN_eV": -1.23}], "in_r²SCAN": {"bader_charge_without_and_with_the_hole_e": [2.26, 2.05], "species'_gain_of_bader_electrons_with_the_hole": 0.48, "correction_for_the_hole's_images_already_included_eV": 2.8}}, {"line": "O 1s", "atom": "O2", "which_is": "O in C6H15O3Ti, bonded to C and Ti, and to Ti of the surface", "atoms_like_it_with_itself": 1, "bond_lengths_ang": {"C": [1.44], "Ti": [1.98], "surface Ti": [2.0]}, "height_over_the_clean_face's_outermost_heavy_atom_ang": 0.4, "binding_energy_eV": {"r²SCAN": 537.0, "HSE06": 537.08, "PBEsol": 537.05}, "shifts": [{"from": "the substrate's own line", "eV": {"r²SCAN": 1.34, "HSE06": 1.32, "PBEsol": 1.36}, "initial-state_part_in_r²SCAN_eV": 0.49, "final-state_part_in_r²SCAN_eV": 0.85}, {"from": "free Ti(OEt)4's O bonded to C and Ti", "eV": {"r²SCAN": 0.44, "HSE06": 0.51, "PBEsol": 0.39}, "initial-state_part_in_r²SCAN_eV": 1.78, "final-state_part_in_r²SCAN_eV": -1.34}], "in_r²SCAN": {"bader_charge_without_and_with_the_hole_e": [-1.17, -0.73], "species'_gain_of_bader_electrons_with_the_hole": 0.28, "correction_for_the_hole's_images_already_included_eV": 2.7}}, {"line": "C 1s", "atom": "C3", "which_is": "C in C6H15O3Ti, bonded to 2 H, O and C", "atoms_like_it_with_itself": 3, "bond_lengths_ang": {"H": [1.1, 1.1], "O": [1.41], "C": [1.51]}, "height_over_the_clean_face's_outermost_heavy_atom_ang": 2.8, "binding_energy_eV": {"r²SCAN": 291.81, "HSE06": 291.87, "PBEsol": 291.78}, "shifts": [{"from": "free Ti(OEt)4's C bonded to 2 H, O and C", "eV": {"r²SCAN": -0.01, "HSE06": -0.01, "PBEsol": -0.02}, "initial-state_part_in_r²SCAN_eV": 0.95, "final-state_part_in_r²SCAN_eV": -0.96}], "in_r²SCAN": {"bader_charge_without_and_with_the_hole_e": [0.52, -0.52], "species'_gain_of_bader_electrons_with_the_hole": 0.17, "range_of_the_like_atoms'_initial-state_shifts_from_this_one_eV": [-0.15, 0.12], "correction_for_the_hole's_images_already_included_eV": 3.03}}, {"line": "O 1s", "atom": "O4", "which_is": "O in C6H15O3Ti, bonded to C and Ti", "atoms_like_it_with_itself": 2, "bond_lengths_ang": {"C": [1.41], "Ti": [1.78]}, "height_over_the_clean_face's_outermost_heavy_atom_ang": 2.3, "binding_energy_eV": {"r²SCAN": 536.77, "HSE06": 536.76, "PBEsol": 536.87}, "shifts": [{"from": "the substrate's own line", "eV": {"r²SCAN": 1.12, "HSE06": 1.01, "PBEsol": 1.19}, "initial-state_part_in_r²SCAN_eV": 0.12, "final-state_part_in_r²SCAN_eV": 1.0}, {"from": "free Ti(OEt)4's O bonded to C and Ti", "eV": {"r²SCAN": 0.21, "HSE06": 0.2, "PBEsol": 0.21}, "initial-state_part_in_r²SCAN_eV": 1.42, "final-state_part_in_r²SCAN_eV": -1.21}], "in_r²SCAN": {"bader_charge_without_and_with_the_hole_e": [-1.11, -0.68], "species'_gain_of_bader_electrons_with_the_hole": 0.26, "range_of_the_like_atoms'_initial-state_shifts_from_this_one_eV": [0.0, 0.18], "correction_for_the_hole's_images_already_included_eV": 2.89}}, {"line": "C 1s", "atom": "C5", "which_is": "C in C6H15O3Ti, bonded to 3 H and C", "atoms_like_it_with_itself": 3, "bond_lengths_ang": {"H": [1.09, 1.09, 1.09], "C": [1.51]}, "height_over_the_clean_face's_outermost_heavy_atom_ang": 2.7, "binding_energy_eV": {"r²SCAN": 290.25, "HSE06": 290.28, "PBEsol": 290.22}, "shifts": [{"from": "free Ti(OEt)4's C bonded to 3 H and C", "eV": {"r²SCAN": -0.14, "HSE06": -0.13, "PBEsol": -0.18}, "initial-state_part_in_r²SCAN_eV": 0.73, "final-state_part_in_r²SCAN_eV": -0.87}], "in_r²SCAN": {"bader_charge_without_and_with_the_hole_e": [-0.02, -1.08], "species'_gain_of_bader_electrons_with_the_hole": 0.11, "range_of_the_like_atoms'_initial-state_shifts_from_this_one_eV": [-0.07, 0.06], "correction_for_the_hole's_images_already_included_eV": 3.04}}, {"line": "O 1s", "atom": "O6", "which_is": "surface O bonded to H and 2 Ti, and to Ti of the species", "atoms_like_it_with_itself": 1, "bond_lengths_ang": {"H": [0.97], "Ti": [2.07, 2.49], "species Ti": [2.11]}, "hydrogen_bonds": ["donated to O, 2.12 Å from the H"], "height_over_the_clean_face's_outermost_heavy_atom_ang": -1.2, "binding_energy_eV": {"r²SCAN": 537.05, "HSE06": 537.16, "PBEsol": 536.96}, "shifts": [{"from": "the substrate's own line", "eV": {"r²SCAN": 1.4, "HSE06": 1.4, "PBEsol": 1.28}, "initial-state_part_in_r²SCAN_eV": 0.28, "final-state_part_in_r²SCAN_eV": 1.12}], "in_r²SCAN": {"bader_charge_without_and_with_the_hole_e": [-1.31, null], "correction_for_the_hole's_images_already_included_eV": 2.55}}, {"line": "Ti 2p3/2", "atom": "Ti7", "which_is": "surface Ti bonded to 5 O, and to O of the species", "atoms_like_it_with_itself": 1, "bond_lengths_ang": {"O": [1.81, 1.91, 1.99, 2.02, 2.07], "species O": [2.0]}, "height_over_the_clean_face's_outermost_heavy_atom_ang": -1.5, "binding_energy_eV": {"r²SCAN": 463.35, "HSE06": 463.67, "PBEsol": 462.89}, "shifts": [{"from": "the substrate's own line", "eV": {"r²SCAN": -0.15, "HSE06": -0.17, "PBEsol": -0.14}, "initial-state_part_in_r²SCAN_eV": -0.2, "final-state_part_in_r²SCAN_eV": 0.05}], "in_r²SCAN": {"bader_charge_without_and_with_the_hole_e": [2.32, 2.11], "correction_for_the_hole's_images_already_included_eV": 2.49}}, {"line": "O 1s", "atom": "O8", "which_is": "surface O bonded to Ti, and to Ti of the species", "atoms_like_it_with_itself": 1, "bond_lengths_ang": {"Ti": [1.79], "species Ti": [1.84]}, "height_over_the_clean_face's_outermost_heavy_atom_ang": 0.3, "binding_energy_eV": {"r²SCAN": 535.38, "HSE06": 535.43, "PBEsol": 535.45}, "shifts": [{"from": "the substrate's own line", "eV": {"r²SCAN": -0.28, "HSE06": -0.33, "PBEsol": -0.23}, "initial-state_part_in_r²SCAN_eV": -0.5, "final-state_part_in_r²SCAN_eV": 0.22}], "in_r²SCAN": {"bader_charge_without_and_with_the_hole_e": [-1.06, -0.69], "correction_for_the_hole's_images_already_included_eV": 2.65}}, {"line": "Ti 2p3/2", "atom": "Ti9", "which_is": "surface Ti bonded to 6 O", "atoms_like_it_with_itself": 1, "bond_lengths_ang": {"O": [1.79, 1.79, 1.97, 2.0, 2.13, 2.49]}, "height_over_the_clean_face's_outermost_heavy_atom_ang": -1.4, "binding_energy_eV": {"r²SCAN": 463.11, "HSE06": 463.36, "PBEsol": 462.68}, "shifts": [{"from": "the substrate's own line", "eV": {"r²SCAN": -0.39, "HSE06": -0.48, "PBEsol": -0.35}, "initial-state_part_in_r²SCAN_eV": -0.58, "final-state_part_in_r²SCAN_eV": 0.19}], "in_r²SCAN": {"bader_charge_without_and_with_the_hole_e": [2.29, 2.09], "correction_for_the_hole's_images_already_included_eV": 2.54}}], "agreement_of_the_functionals": {"shifts_whose_sign_they_agree_on": 11, "shifts_whose_sign_they_disagree_on": 0, "other_shifts_within_0.1_eV_of_zero_in_one_or_more": 1, "their_mean_span": "0.09 eV, or 17% of the shifts' mean size"}, "clean_face's_top_atoms'_binding_energies_in_r²SCAN_eV": ["O bonded to H and Ti, 0.1 Å deep: 536.17", "O bonded to H and Ti, 0.1 Å deep: 536.97", "Ti bonded to 5 O, 1.7 Å deep: 463.21", "O bonded to 2 Ti, 0.9 Å deep: 535.73", "O bonded to 3 Ti, 1.9 Å deep: 535.79", "O bonded to 3 Ti, 3.5 Å deep: 535.63"], "structure": {"about": "In Å, with z along the outward normal. The atoms with lines are numbered, and the rest of the species and the slab's nearest atoms follow.", "cell_ang": [[11.325, 0.0, 0.0], [0.0, 11.325, 0.0], [0.0, 0.0, 25.0]], "atoms": ["Ti1 0.00 0.00 0.00", "O2 -0.59 -1.82 -0.51", "C3 -2.31 0.48 1.97", "O4 -1.07 0.09 1.42", "C5 2.23 1.79 1.85", "O6 0.25 -0.21 -2.08", "Ti7 -0.11 -2.22 -2.40", "O8 -0.18 1.75 -0.54", "Ti9 -0.09 2.25 -2.26", "C 2.42 0.29 1.72", "O 1.69 -0.24 0.61", "H 2.56 2.29 0.94", "H 1.18 2.04 2.02", "H 2.82 2.17 2.69", "H 3.47 0.05 1.56", "H 2.08 -0.23 2.63", "C -2.47 1.99 1.92", "H -2.43 2.35 0.89", "H -1.69 2.48 2.50", "H -3.44 2.27 2.34", "H -2.34 0.12 3.00", "H -3.11 -0.01 1.41", "C -0.19 -3.34 1.33", "C -1.22 -2.75 0.40", "H 0.59 -3.85 0.76", "H -0.67 -4.07 1.99", "H 0.27 -2.57 1.95", "H -1.70 -3.52 -0.21", "H -1.99 -2.21 0.94", "H 1.16 -0.01 -2.37", "H 2.83 -1.08 -0.41", "O -0.07 4.01 -1.95", "O 0.00 -3.96 -1.90", "O -1.96 -2.13 -2.89", "O -1.97 1.97 -2.77", "O 1.83 -2.15 -2.87", "O 1.83 1.96 -2.77", "O -0.07 -1.99 -4.41", "O -0.07 1.90 -4.36", "H -3.91 -0.27 -0.94", "H 3.99 0.29 -0.99", "O 4.10 1.29 -0.99", "O 3.62 -1.22 -0.99", "O -3.85 -4.01 -1.76", "O -3.78 -1.26 -0.97", "O -4.24 1.26 -1.00", "Ti -1.96 -1.92 -4.83", "Ti 1.81 -1.92 -4.82", "Ti -1.92 1.83 -4.79", "Ti 1.80 1.83 -4.78", "Ti -3.85 -2.31 -2.39", "H -5.19 1.28 -0.79", "O 3.65 4.02 -1.77"]}, "run_times": ["the ground state of a slab in VASP, in PBEsol and then r²SCAN, with its answer to a field (150 atoms): 1,446 s on 16 vCPUs (Intel Xeon).", "the ground state of a slab in VASP, in PBEsol and then r²SCAN and then HSE06 (150 atoms): 3,919 s on 16 vCPUs (Intel Xeon).", "a core hole of a slab in VASP, in PBEsol and then r²SCAN, 9 runs (150 atoms): 591 to 1,078 s each on 16 vCPUs (AMD EPYC, Intel Xeon).", "a core hole of a slab in VASP, in PBEsol and then r²SCAN and then HSE06, 9 runs (150 atoms): 1,976 to 3,595 s each on 16 vCPUs (AMD EPYC, Intel Xeon)."]}